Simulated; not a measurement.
{"formula": "LiBa2GeH", "space_group": "P2_1/m", "property": "relaxed structure and formation energy", "method": {"name": "r²SCAN+rVV10", "program": "dft"}, "notes": ["A learned potential took the relaxation's first steps, and DFT finished it. No distortion of lower symmetry was looked for, except any that an order of spins or orbitals brings, so the crystal may be unstable against one.", "The hull is built from a list of measured and predicted phases of these elements, in the same method. Most of those were relaxed by a learned potential and then loosely by DFT, which in a few left the potential's cell as it was.", "The formation energy leaves out zero-point energy, which matters with so much hydrogen.", "A label such as Ba1 counts that element's sites, in the structure's order.", "The formation energy is relative to bcc Li, bcc Ba, diamond Ge and H₂ molecules.", "Our list of phases has no other structure of this formula, so none was compared."], "caution": "Some of these results are doubtful; see the notes after them.", "structure": {"cell": {"a": 7.224, "b": 4.776, "c": 7.978, "beta": 110.84}, "sites": [["Li", "2e", 0.0686, 0.25, 0.1741], ["Ba", "2e", 0.6531, 0.25, 0.8715], ["Ba", "2e", 0.759, 0.25, 0.4375], ["Ge", "2e", 0.1386, 0.25, 0.8269], ["H", "2e", 0.3472, 0.25, 0.3668]], "relaxed_in": "r²SCAN+rVV10", "before_relaxation": {"source": "a calculated one from the Alexandria database", "space_group": "P2_1/m", "cell": {"a": 7.226, "b": 4.709, "c": 8.71, "beta": 107.71}, "sites": [["Li", "2e", 0.0662, 0.25, 0.242], ["Ba", "2e", 0.6997, 0.25, 0.915], ["Ba", "2e", 0.7376, 0.25, 0.4437], ["Ge", "2e", 0.1357, 0.25, 0.7932], ["H", "2e", 0.3365, 0.25, 0.3387]]}}, "values": {"formation_energy_eV_per_atom": -0.56, "energy_above_hull_meV_per_atom": 49, "cohesive_energy_eV_per_atom": 3.05, "band_gap_eV": 0.48, "gap_is_direct": false, "least_direct_gap_eV": 0.6, "density_g_per_cm3": 4.59, "volume_Å3_per_atom": 25.72, "magnetic_order": "none", "dimensions_of_bonding": 3, "is_polar": false, "nearest_neighbours_Å": {"Li–H": 2.05, "Ba–H": 2.82, "Li–Ge": 2.82}, "neighbours": {"Li": "1 H at 2.05 Å and 3 Ge (2 at 2.82 and 1 at 2.99 Å)", "Ba1": "2 H at 3.05 Å, 3 Li (1 at 3.11 and 2 at 3.22 Å) and 4 Ge (2 at 3.34, 1 at 3.61 and 1 at 3.65 Å)", "Ba2": "3 H (1 at 2.82 and 2 at 3.10 Å) and 3 Ge (1 at 3.33 and 2 at 3.44 Å)", "Ge": "3 Li (2 at 2.82 and 1 at 2.99 Å) and 7 Ba at 3.33 to 3.65 Å", "H": "1 Li at 2.05 Å and 5 Ba (1 at 2.82, 2 at 3.05 and 2 at 3.10 Å)"}, "shortest_distances_of_other_pairs_Å": {"Li–Li": 3.53, "Ba–Ba": 3.8}, "lowest_mixture_of_other_formulas": [{"formula": "Ba2Ge", "space_group": "Pnma", "share_of_atoms": 0.4, "formation_energy_eV_per_atom": -0.662, "structure_is_from": "the Materials Project"}, {"formula": "LiBaH3", "space_group": "Pm-3m", "share_of_atoms": 0.333, "formation_energy_eV_per_atom": -0.654, "structure_is_from": "the Materials Project"}, {"formula": "Li2BaGe", "space_group": "Pmmn", "share_of_atoms": 0.267, "formation_energy_eV_per_atom": -0.476, "structure_is_by_analogy": true}], "energy_above_that_mixture_meV_per_atom": 49}, "notes_on_the_results": {"notes": ["With a gap as narrow as this crystal's, r²SCAN+rVV10 can put the wrong valley lowest, as it does in Ge.", "The crystal's relaxation moved far from the starting structure.", "Through its 2 H, Ba1 shares an edge with 1 Ba, and corners with 6 Ba (Ba–H–Ba 84 to 167°). Through its 3 H, Ba2 shares edges with 3 Ba, and corners with 6 Ba (Ba–H–Ba 84 to 167°). That count leaves out Li and Ge.", "No moments survive from a start with parallel spins.", "The band gap is indirect, from the zone-boundary point k = (0, 0, 0.5) to a point near k = (0.11, 0, −0.28). At their nearest, the two edges' k-points lie 0.24 Å⁻¹ apart. The least direct gap lies at a point near k = (0.36, 0, −0.46). Here k is in the reciprocal axes of the conventional cell.", "In r²SCAN+rVV10, a gap as narrow as this crystal's is often half the real one, or less."], "on_the_method": {"known_error": "On compounds with a large volume per atom in our tests, it missed measured formation enthalpies by 0.06 eV per atom and volumes by 1.7% on average. Its competing phases and elements may have used any of our builds. Put on one zero, their energies agreed within 0.13 meV per atom in nine of ten, but about one magnetic run in fifty ended in another state."}}, "run_times": {"relaxation_and_ground_state": ["The learned potential PET-MAD, first guess at the structure, which DFT may not use (10 atoms): 10 s on 4 vCPUs (Intel Xeon).", "r²SCAN+rVV10 single point (10 atoms, 36 k-points, spin-polarised): 15 s on 4 vCPUs (Intel Xeon).", "r²SCAN+rVV10 single point (10 atoms, 150 k-points): 11 s on 16 vCPUs (Intel Xeon).", "r²SCAN+rVV10 relaxation, 2 runs (10 atoms, 72 k-points): 6 s (2 steps) and 15 s (12 steps) on 16 vCPUs.", "r²SCAN+rVV10 single point with band energies, 2 runs (10 atoms, 96 k-points): 8 s (bands at 41 k-points) and 17 s (bands at 166 k-points) on 16 vCPUs (Intel Xeon).", "r²SCAN+rVV10 single point with band energies, 2 runs (10 atoms, 96 k-points, bands at 10 k-points): 17 to 21 s each on 4 vCPUs (Intel Xeon).", "Together these used 19 vCPU-minutes."]}}